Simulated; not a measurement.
{"formula": "CsCu2I3", "space_group": "Cmcm", "property": "formation and cohesive energy", "units": {"formation energy": "eV per atom", "cohesive energy": "eV per atom"}, "notes": ["The measured volume is a single paper's, mostly at room temperature, and other papers' can differ from it by 1 or 2%.", "These energies are for 0 K, without zero-point motion, and without spin–orbit coupling unless their method names it.", "The starting structure is a measured one from the Crystallography Open Database, with 12 atoms in the primitive cell.", "A method without structure_from relaxed the crystal itself. Its time sums all of its runs on this crystal, with any search of magnetic orders. A method with structure_from starts from that ground state, whose runs its time leaves out, and so does one with relaxed_again_from, which then relaxes the crystal by its own method. Runs on elements and free atoms, which many crystals share, are mostly left out too. Machines differ, so like runs' times can differ severalfold. K-points are counted before symmetry."], "calculated": {"the local density approximation": [{"method": "LDA", "program": "our DFT code", "notes": ["Its PAW files were made for PBE, and in tests two programs' LDA formation energies typically differed by 0.01 eV per atom, and by 0.02 in oxides."], "values": {"formation energy": -0.608}, "vCPU_hours": 0.1, "longest_run": "Our DFT code, LDA relaxation (12 atoms, 24 k-points, 6 steps): 21 s on 4 vCPUs (Intel Xeon)"}], "GGAs": [{"method": "AM05", "program": "VASP 6.6.1", "values": {"formation energy": -0.588}}, {"method": "BLYP", "program": "our DFT code", "caution": "Some of these results are doubtful; see the notes after them.", "values": {"formation energy": -0.683}, "vCPU_hours": 0.2, "longest_run": "Our DFT code, BLYP relaxation (12 atoms, 24 k-points, 9 steps): 24 s on 4 vCPUs (AMD EPYC)", "notes_on_the_results": {"notes": ["Its relaxation moved far from the starting structure, so its bonding may differ from the real crystal's."]}}, {"method": "PBE", "program": "VASP 6.6.1", "caution": "Some of these results are doubtful; see the notes after them.", "values": {"formation energy": -0.633}, "notes_on_the_results": {"notes": ["Its relaxation moved far from the starting structure, so its bonding may differ from the real crystal's."]}}, {"method": "PBE", "program": "our DFT code", "values": {"formation energy": -0.627}, "vCPU_hours": 0.14, "longest_run": "Our DFT code, PBE single point with band energies (12 atoms, 24 k-points, bands at 48 k-points): 24 s on 4 vCPUs (Intel Xeon)"}, {"method": "PBEsol", "program": "our DFT code", "values": {"formation energy": -0.606}, "vCPU_hours": 0.11, "longest_run": "Our DFT code, PBEsol relaxation (12 atoms, 16 k-points, 8 steps): 28 s on 4 vCPUs (Intel Xeon)"}, {"method": "PBEsol", "program": "VASP 6.6.1", "values": {"formation energy": -0.609}}, {"method": "revPBE", "program": "our DFT code", "values": {"formation energy": -0.623}, "vCPU_hours": 0.19, "longest_run": "Our DFT code, revPBE relaxation (12 atoms, 24 k-points, 10 steps): 35 s on 4 vCPUs (Intel Xeon)"}, {"method": "RPBE", "program": "our DFT code", "values": {"formation energy": -0.629}, "vCPU_hours": 0.17, "longest_run": "Our DFT code, RPBE relaxation (12 atoms, 24 k-points, 9 steps): 36 s on 4 vCPUs (Intel Xeon)"}], "GGAs with dispersion forces": [{"method": "BEEF-vdW", "program": "VASP 6.6.1", "values": {"formation energy": -0.661}}, {"method": "optB86b-vdW", "program": "VASP 6.6.1", "values": {"formation energy": -0.633}}, {"method": "optB88-vdW", "program": "VASP 6.6.1", "values": {"formation energy": -0.663}}, {"method": "PBE+D3", "program": "our DFT code", "values": {"formation energy": -0.566}, "vCPU_hours": 0.11, "longest_run": "Our DFT code, PBE+D3 relaxation (12 atoms, 24 k-points, 9 steps): 21 s on 4 vCPUs (AMD EPYC)"}, {"method": "rev-vdW-DF2", "program": "VASP 6.6.1", "values": {"formation energy": -0.631}}, {"method": "revPBE+D3", "program": "our DFT code", "values": {"formation energy": -0.501}, "vCPU_hours": 0.097, "longest_run": "Our DFT code, revPBE+D3 single point with band energies (12 atoms, 24 k-points, bands at 33 k-points): 17 s on 4 vCPUs (Intel Xeon)"}, {"method": "rVV10", "program": "VASP 6.6.1", "values": {"formation energy": -0.611}}, {"method": "vdW-DF-cx", "program": "VASP 6.6.1", "values": {"formation energy": -0.619}}, {"method": "vdW-DF2", "program": "VASP 6.6.1", "values": {"formation energy": -0.697}}, {"method": "vdW-DF3-opt2", "program": "VASP 6.6.1", "values": {"formation energy": -0.63}}], "meta-GGAs": [{"method": "LAK", "program": "VASP 6.6.1", "values": {"formation energy": -0.752}}, {"method": "MS2", "program": "VASP 6.6.1", "values": {"formation energy": -0.604}}, {"method": "revTPSS", "program": "VASP 6.6.1", "notes": ["In our tests this functional took one or more elements, which it isn't run on, to energies that seem too low by over 0.1 eV per atom. A compound could do the same."], "values": {"formation energy": -0.571}}, {"method": "r²SCAN", "program": "our DFT code", "values": {"formation energy": -0.74, "cohesive energy": 2.78}, "vCPU_hours": 0.2, "longest_run": "Our DFT code, r²SCAN single point (12 atoms, 24 k-points, spin-polarised): 23 s on 4 vCPUs (Intel Xeon)"}, {"method": "r²SCAN", "program": "VASP 6.6.1", "values": {"formation energy": -0.742, "cohesive energy": 2.78}}, {"method": "r²SCAN", "program": "ABINIT 10.8.3", "values": {"formation energy": -0.731}}, {"method": "r²SCAN+D3", "program": "our DFT code", "values": {"formation energy": -0.705}, "vCPU_hours": 0.15, "longest_run": "Our DFT code, r²SCAN+D3 relaxation (12 atoms, 16 k-points, 8 steps): 21 s on 4 vCPUs (AMD EPYC)"}, {"method": "r²SCAN+D4", "program": "our DFT code", "values": {"formation energy": -0.71}, "vCPU_hours": 0.15, "longest_run": "Our DFT code, r²SCAN+D4 relaxation (12 atoms, 24 k-points, 8 steps): 34 s on 4 vCPUs (Intel Xeon)"}, {"method": "r²SCAN+rVV10", "program": "our DFT code", "values": {"formation energy": -0.726, "cohesive energy": 2.96}, "vCPU_hours": 0.18, "longest_run": "Our DFT code, r²SCAN+rVV10 single point (12 atoms, 24 k-points, spin-polarised): 34 s on 4 vCPUs (Intel Xeon Platinum 8259CL)"}, {"method": "r²SCAN-L", "program": "VASP 6.6.1", "notes": ["In our tests this functional took one or more elements, which it isn't run on, to energies that seem too low by over 0.1 eV per atom. A compound could do the same."], "values": {"formation energy": -0.695}}, {"method": "SCAN", "program": "VASP 6.6.1", "values": {"formation energy": -0.696}}, {"method": "r²SCAN+rVV10, corrected for spin–orbit coupling", "program": "our DFT code", "structure_from": "r²SCAN+rVV10", "spin_orbit_shift_from": {"formation energy": "r²SCAN+rVV10+SOC in our DFT code"}, "values": {"formation energy": -0.712}, "vCPU_hours": 0.048, "longest_run": "Our DFT code, r²SCAN+rVV10+SOC single point with band energies (12 atoms, 16 k-points, bands at 10 k-points): 43 s on 4 vCPUs (Intel Xeon 6975P-C)"}, {"method": "r²SCAN, corrected for spin–orbit coupling", "program": "our DFT code", "structure_from": "r²SCAN", "spin_orbit_shift_from": {"formation energy": "r²SCAN+SOC in our DFT code"}, "values": {"formation energy": -0.726}, "vCPU_hours": 0.076, "longest_run": "Our DFT code, r²SCAN+SOC single point with band energies (12 atoms, 16 k-points, bands at 10 k-points): 17 s on 16 vCPUs (Intel Xeon)"}], "hybrid functionals": [{"method": "B3LYP", "program": "our DFT code", "caution": "Some of these results are doubtful; see the notes after them.", "values": {"formation energy": -0.858}, "vCPU_hours": 1.4, "longest_run": "Our DFT code, B3LYP relaxation (12 atoms, 3×3×3 k-mesh, 11 steps): 3.6 min on 16 vCPUs (Intel Xeon)", "notes_on_the_results": {"notes": ["Its relaxation moved far from the starting structure, so its bonding may differ from the real crystal's."]}}, {"method": "HSE06", "program": "our DFT code", "values": {"formation energy": -0.83}, "vCPU_hours": 1.2, "longest_run": "Our DFT code, HSE06 relaxation (12 atoms, 3×3×3 k-mesh, 11 steps): 2.5 min on 16 vCPUs (AMD EPYC)"}, {"method": "HSE06+D3", "program": "our DFT code", "values": {"formation energy": -0.771}, "vCPU_hours": 0.52, "longest_run": "Our DFT code, HSE06+D3 relaxation (12 atoms, 3×3×3 k-mesh, 6 steps): 49 s on 16 vCPUs (AMD EPYC)"}, {"method": "HSEsol", "program": "our DFT code", "values": {"formation energy": -0.814}, "vCPU_hours": 3.8, "longest_run": "Our DFT code, HSEsol relaxation (12 atoms, 3×3×3 k-mesh, 8 steps): 12 min on 16 vCPUs (Intel Xeon)"}, {"method": "PBE0", "program": "our DFT code", "values": {"formation energy": -0.845}, "vCPU_hours": 1.3, "longest_run": "Our DFT code, PBE0 relaxation (12 atoms, 3×3×3 k-mesh, 12 steps): 3.0 min on 16 vCPUs (AMD EPYC)"}, {"method": "r²SCAN0", "program": "our DFT code", "values": {"formation energy": -0.922}, "vCPU_hours": 0.91, "longest_run": "Our DFT code, r²SCAN0 relaxation (12 atoms, 3×3×3 k-mesh, 7 steps): 2.0 min on 16 vCPUs (AMD EPYC)"}, {"method": "r²SCANh", "program": "our DFT code", "values": {"formation energy": -0.817}, "vCPU_hours": 0.65, "longest_run": "Our DFT code, r²SCANh relaxation (12 atoms, 3×3×3 k-mesh, 6 steps): 77 s on 16 vCPUs (AMD EPYC)"}, {"method": "HSE06, corrected for spin–orbit coupling", "program": "our DFT code", "structure_from": "HSE06", "spin_orbit_shift_from": {"formation energy": "r²SCAN+SOC in our DFT code"}, "values": {"formation energy": -0.817}, "vCPU_hours": 0.62, "longest_run": "Our DFT code, HSE06+SOC single point (12 atoms, 8 k-points): 1.9 min on 16 vCPUs (Intel Xeon)"}]}, "without_a_value": [{"methods": ["OFR2 in VASP"], "why": "Our set-up doesn't run it."}], "notes_on_the_results": {"notes_on_several_methods": [{"methods": ["r²SCAN", "r²SCAN+D3", "r²SCAN+D4", "r²SCAN+rVV10", "r²SCAN+rVV10, corrected for spin–orbit coupling", "r²SCAN, corrected for spin–orbit coupling"], "note": "r²SCAN binds monovalent Cu in halides too weakly against divalent Cu and the metal."}]}}